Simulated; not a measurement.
{"title": "Selective deposition: binding and first reactions of BuPO₃H₂ [butylphosphonic acid] on bare W(110)", "notation": "A star marks what is bound to the surface.", "series": [{"series": "Selective deposition: BuPO₃H₂ [butylphosphonic acid] on each surface", "what_changes": "the surface"}, {"series": "Selective deposition: each inhibitor on bare W(110)", "what_changes": "the inhibitor"}], "method": {"slab": "The slab was cut from the bulk crystal, with 4 atomic layers. The lowest 2 are held at the bulk's places. For this record DFT relaxed all but the 32 held atoms of the slab's 64 (W₆₄), in a periodic cell of 10.95 by 10.95 Å at 109° (1.13 nm²) that is 30 Å high.", "dft": "Plane-wave PAW DFT, with a cutoff of 540 eV (around which the plane waves fade out), a 3×3 mesh of k-points centred on Γ, Gaussian smearing of 0.2 eV and a dipole correction. Each gas is one molecule in a box, at the same cutoff. Structures were converged on r²SCAN+rVV10's own forces, to 0.03 eV/Å unless a doubt says otherwise, by our optimiser, in which a learned potential only chooses the next point. Each energy is then a single point with a search for lower electronic states, magnetic ones included. The values in optB88-vdW, rev-vdW-DF2 and RPBE are such single points on r²SCAN+rVV10's structures, and not those methods' own minima or saddles. RPBE has no dispersion term, so can put a state that dispersion binds, as it does a large adsorbed molecule, far too high.", "search_for_poses": "Poses of the whole molecule were proposed by the learned potential PET-MAD-S 1.6.0 and another learned potential, from 240 starts and by brief heating. DFT relaxed 7 of the lowest. The bound state is the lowest that stayed whole, of those and of the reactions' own starts, and a lower one may exist.", "search_for_reactions": "The sorts of reaction were chosen by rule, from the molecule's groups and the face's sites. Each was searched with the potential PET-MAD (PET-MAD-S 1.6, learned from r²SCAN without spin), with D3(BJ) added, from many docked starts at a few sites of each kind and from the lowest poses, by climbing from half-made bonds and by driving them. DFT followed the likeliest paths of the likeliest sorts, going by their tops and by how firmly their products are held. A product is its own path's, and a lower one may lie at another site. A saddle has a negative curvature in DFT, and was followed down on both sides. No barrier was searched for between the gas, the bound state and a path's own start. A lower path, or another reaction altogether, may exist.", "warnings": "The optimiser's points go through the program's interface for dynamics, which can warn of a trajectory's energy whenever the search jumps to an unrelated structure. A real change of electronic state at a given structure shows against its single point, and is then listed as a doubt.", "states": "All of these are r²SCAN+rVV10's, unless a key names another method. An atom's number is its place in the cell, and a bonded neighbour is any atom within about 1.3 times the sum of the covalent radii, which at a saddle can be a mere contact. Energies count from the surface before the step, with any arriving gas far away. An imaginary wavenumber is from DFT's curvature along a direction that the optimiser's model gave, so its size is a lower limit. Where a molecule has no bound empty level, its LUMO is a state of its box. A d band's centre is taken from 10 eV below the Fermi level to 5 eV above. The dipole is the whole cell's, and is positive where its positive end is on top. Lists of vibrations hold the other atoms still, and so can give a smaller imaginary one. Positions are those of the molecule and the atoms that hold it, with the vacuum along +z."}, "known_errors": ["This method's transition states missed our check against measurements: r²SCAN+rVV10 put 18 of 19, mostly of small molecules on silicon and metals, lower against the gas than experiments do, and was off by 0.38 eV on average (76% of their mean size, or 3.7 decades in a rate at 250 °C), and rev-vdW-DF2 by 0.30 eV (59%). A second check judged r²SCAN+rVV10's mean errors by pass marks that we fixed beforehand. Its measurements are mostly of small molecules, and its desorptions mostly of weakly bound ones, near 200 K. The 55 free-energy barriers to desorption from metals were 22% off, mostly too high, which passes, but is no better than guessing one value for all (rev-vdW-DF2 was 30% off, mostly too low, and misses). Without Au and Ag r²SCAN+rVV10's error is 32%, which would miss. The 31 on bare oxides and graphite were 18% off, which passes (rev-vdW-DF2 was 29% off, and misses). The 20 prefactors of desorption were 1.5 decades off, mostly too high, which only just passes, but is no better than guessing one value for all. The 16 free-energy barriers to a first reaction on metals were 26% off, mostly too low, which misses (rev-vdW-DF2 was 26% off, mostly too low, and misses). The 14 free-energy barriers to a layer's decomposition on metals were 51% off, mostly too high, which misses, and is no better than guessing one value for all (rev-vdW-DF2 was 50% off, and misses). The worst was four times too high, in a perfect layer that left its fragments no free site, and 3 more layers gave no value. The 10 chances that a precursor reacts at a collision were 4.2 decades off, too high in 8, which misses, and is no better than guessing one value for all (rev-vdW-DF2 was 4.0 decades off, too high in 8, and misses). About half of those references are our estimates from the dose that saturates a face, whereas the calculation is for its best site. The 12 chances that H₂ or CH₄ reacts at a collision with a metal were 1.6 decades off, too high in 12, which passes (rev-vdW-DF2 was 1.0 decades off, too high in 10, and passes). The 43 full layers' densities were 27% off, which misses. On metals the outcome was right for 42 of 43 molecules that react on heating, and 18 of 27 that leave whole, which misses. Another 5 of its slowest cases hadn't ended. No rate was checked for a precursor of Mo, Ru or Hf, on a native oxide, or for any precursor on a layer.", "In r²SCAN+rVV10, 39 bound states moved by 0.02 eV on average (1% of the binding), and by 0.2 eV at most. The tops of 34 fastest reactions moved by 0.11 eV (11% of the barrier): four were lower by 0.1 to 0.5 eV, and three were higher, the worst by 0.8 and 1.2 eV. Once a slower reaction's top fell by 0.5 eV, which made it the fastest. Both searches share their potentials and their rules for sites, so they can miss the same path.", "Outside the rates, energies are electronic ones, extrapolated to no smearing, with no zero-point, thermal or entropy terms and no spin–orbit coupling. They hold for this slab and coverage, and the slab's size wasn't varied for this case.", "The face is one ideal slab, without steps, defects or impurities other than any that its description names, and it carries one such molecule in each cell.", "These are calculated steps on ideal slabs, and no forecast of whether or where a film grows, even where the methods agree. A rule that we built on such steps called 22 of 50 published cases of selective deposition rightly (44%), where always saying “no selectivity” gets 25."], "binding": {"value": {"quantity": "adsorption energy, which is negative where it binds. With its sign turned it's the barrier to desorption, if none lies in the way of adsorption", "eV": {"r²SCAN+rVV10": -2.02, "optB88-vdW": -1.84, "rev-vdW-DF2": -1.74, "RPBE": -0.5}, "agreement": "The slab's 3 methods with dispersion agree on the sign, and span 0.28 eV, or 14% of r²SCAN+rVV10's value. RPBE, without dispersion, has the same sign as r²SCAN+rVV10."}, "relaxed_poses_above_the_lowest_in_r²SCAN+rVV10_eV": "0.00, 0.01, 0.01, 0.02, 0.02, 0.02, 0.05. These are the relaxations' own energies, before any search for a lower magnetic state.", "held_by": "1 bond between its O and the face's W", "shortest_distances_Å": {"its O to the face's W": 2.05}, "its_most_stretched_bond": "O–H, by 4%", "states": {"the surface alone": {"bonded_neighbours_Å": {"W54": "10 W at 2.68 to 3.16"}, "bader_charges_e": {"W54": -0.06}, "work_function_eV": 4.99, "d_band_centres_from_the_fermi_level_eV": {"W54": -0.2}, "dipole_e_Å": 0.06}, "the free molecule": {"bonded_neighbours_Å": {"P69": "O70 1.47, O71 1.60, O72 1.60, C68 1.79", "O70": "P69 1.47"}, "bader_charges_e": {"P69": 3.63, "O70": -1.54}, "homo_lumo_gap_eV": {"r²SCAN+rVV10": 6.79}}, "the bound molecule": {"bonded_neighbours_Å": {"W54": "O70 2.05, 10 W at 2.76 to 3.22", "P69": "O70 1.52, O71 1.57, O72 1.57, C68 1.77", "O70": "P69 1.52, W54 2.05"}, "bader_charges_e": {"W54": 0.36, "P69": 3.65, "O70": -1.51, "sum over the atoms from the gas": -0.1}, "work_function_eV": 3.96, "dipole_e_Å": 0.7}}, "vibrations": {"method": "r²SCAN+rVV10, harmonic, with imaginary wavenumbers written as negative", "moving_atoms": "C4H11O3P", "zero_point_energy_less_the_reactants_eV": -0.01, "wavenumbers_per_cm": [3266, 3092, 3078, 3075, 3069, 3043, 3038, 3029, 3018, 3003, 2979, 1498, 1487, 1477, 1472, 1432, 1398, 1372, 1370, 1325, 1306, 1234, 1184, 1107, 1095, 1077, 1060, 1043, 1007, 973, 968, 919, 888, 869, 797, 756, 703, 525, 505, 462, 449, 407, 402, 347, 340, 274, 268, 187, 180, 127, 118, 96, 70, 51, 38, 32, 19]}, "positions_Å": "W54 5.48 7.75 12.81; C65 5.74 4.85 16.59; C66 4.36 5.47 16.75; C67 4.29 6.59 17.79; C68 5.26 7.76 17.57; P69 5.04 8.59 16.01; O70 5.50 7.71 14.87; O71 3.51 8.92 15.92; O72 5.87 9.91 16.12; H73 6.46 5.55 16.15; H74 6.14 4.52 17.55; H75 5.70 3.98 15.92; H76 3.65 4.70 17.05; H77 4.01 5.84 15.78; H78 3.27 6.97 17.84; H79 4.52 6.17 18.77; H80 5.13 8.52 18.35; H81 6.30 7.45 17.59; H82 3.20 9.17 15.01; H83 6.00 10.37 15.25"}, "reactions": [{"sort": "scission of its O–H bond", "equation": "BuPO₃H₂ → O₂P(OH)Bu* + H*, by O–H scission", "reacting_bonds": {"where_the_path's_search_began": "with the molecule's H brought to a W atom bonded to ten W, and its O to a W atom bonded to ten W", "bonds_to_break": ["O72–H83"], "pairs_that_the_search_drew_together": ["H83–W50", "O70–W54"]}, "outcome": "One saddle was found on the path. The product has a lower form, which a learned potential found and DFT relaxed, and the way to it wasn't calculated. The reaction energy is that form's.", "values": [{"quantity": "barrier, from the bound molecule to the highest saddle", "eV": {"r²SCAN+rVV10": 0.06, "optB88-vdW": 0.15, "rev-vdW-DF2": 0.11, "RPBE": 0.3}, "agreement": "The slab's 3 methods with dispersion span 0.09 eV, about a value near zero."}, {"quantity": "energy of the highest saddle, from the reactants apart", "eV": {"r²SCAN+rVV10": -1.95, "optB88-vdW": -1.69, "rev-vdW-DF2": -1.64, "RPBE": -0.2}, "agreement": "The slab's 3 methods with dispersion agree on the sign, and span 0.31 eV, or 16% of r²SCAN+rVV10's value. RPBE, without dispersion, has the same sign as r²SCAN+rVV10."}, {"quantity": "reaction energy with all the products on the surface, from the reactants apart", "eV": {"r²SCAN+rVV10": -3.89, "optB88-vdW": -3.48, "rev-vdW-DF2": -3.4, "RPBE": -1.71}, "agreement": "The slab's 3 methods with dispersion agree on the sign, and span 0.49 eV, or 13% of r²SCAN+rVV10's value. RPBE, without dispersion, has the same sign as r²SCAN+rVV10."}], "states": [{"state": "the path's start", "is": "a minimum", "energy_eV": -1.98, "lengths_Å": {"O72–H83": 0.99, "H83–W50": 2.54, "O70–W54": 2.12}, "bonded_neighbours_Å": {"W50": "O72 2.47, 10 W at 2.69 to 3.21", "W54": "O70 2.12, 10 W at 2.72 to 3.23", "O70": "P69 1.50, W54 2.12", "O72": "H83 0.99, P69 1.61, W50 2.47", "H83": "O72 0.99"}, "bader_charges_e": {"W50": 0.09, "W54": 0.3, "O70": -1.51, "O72": -1.46, "H83": 0.6, "sum over the atoms from the gas": -0.14}, "work_function_eV": 3.68, "dipole_e_Å": 0.87, "other_bonds_since_the_reactants": "W50–O72 formed"}, {"state": "the saddle", "is": "a saddle", "energy_eV": -1.95, "lengths_Å": {"O72–H83": 1.14, "H83–W50": 2.19, "O70–W54": 2.09}, "imaginary_wavenumber_per_cm": 727, "bonded_neighbours_Å": {"W50": "O72 2.41, 10 W at 2.69 to 3.22", "W54": "O70 2.09, 10 W at 2.72 to 3.23", "O70": "P69 1.52, W54 2.09", "O72": "H83 1.14, P69 1.58, W50 2.41", "H83": "O72 1.14"}, "bader_charges_e": {"W50": 0.13, "W54": 0.33, "O70": -1.5, "O72": -1.44, "H83": 0.34, "sum over the atoms from the gas": -0.36}, "work_function_eV": 3.9, "dipole_e_Å": 0.74}, {"state": "the path's end", "is": "a minimum", "energy_eV": -3.71, "lengths_Å": {"O72–H83": 2.45, "H83–W50": 2.28, "O70–W54": 2.05}, "bonded_neighbours_Å": {"W50": "O72 2.07, 10 W at 2.73 to 3.22", "W54": "O70 2.05, 10 W at 2.70 to 3.25", "O70": "P69 1.53, W54 2.05", "O72": "P69 1.53, W50 2.07", "H83": "W49 1.87, W61 1.92"}, "bader_charges_e": {"W50": 0.44, "W54": 0.38, "O70": -1.49, "O72": -1.49, "H83": -0.47, "sum over the atoms from the gas": -1.17}, "work_function_eV": 4.05, "dipole_e_Å": 0.64, "other_bonds_since_the_reactants": "W49–H83, W50–O72 and W61–H83 formed"}, {"state": "the settled product", "bonded_neighbours_Å": {"W50": "O72 2.09, 10 W at 2.68 to 3.22", "W54": "O70 2.23, 10 W at 2.67 to 3.23", "O70": "P69 1.56, W54 2.23, W55 2.26", "O72": "P69 1.52, W50 2.09", "H83": "W61 1.91, W64 2.03, W49 2.05"}, "bader_charges_e": {"W50": 0.34, "W54": 0.16, "O70": -1.51, "O72": -1.5, "H83": -0.5}, "work_function_eV": 3.93, "dipole_e_Å": 0.72}], "vibrations_at_its_top": {"method": "r²SCAN+rVV10, harmonic, with imaginary wavenumbers written as negative", "moving_atoms": "C4H11O3P", "zero_point_energy_less_the_reactants_eV": -0.16, "wavenumbers_per_cm": [3240, 3084, 3083, 3071, 3056, 3029, 3018, 3012, 2999, 2931, 1491, 1481, 1478, 1458, 1431, 1397, 1385, 1343, 1326, 1309, 1300, 1235, 1206, 1104, 1082, 1068, 1058, 1014, 1002, 958, 909, 890, 873, 820, 786, 739, 707, 535, 506, 459, 426, 410, 348, 305, 283, 262, 243, 159, 151, 130, 110, 88, 74, 72, 40, 9, -732]}, "positions_Å": {"the saddle": "W50 2.70 7.74 12.67; W54 5.50 7.74 12.78; C65 2.81 11.66 16.58; C66 2.83 10.14 16.51; C67 4.07 9.56 17.19; C68 4.09 8.03 17.29; P69 4.21 7.21 15.71; O70 5.25 7.90 14.84; O71 4.56 5.72 16.04; O72 2.78 7.26 15.03; H73 2.81 12.01 17.61; H74 3.68 12.08 16.08; H75 1.92 12.06 16.08; H76 2.80 9.82 15.46; H77 1.93 9.72 16.98; H78 4.97 9.90 16.66; H79 4.14 9.95 18.21; H80 4.97 7.69 17.85; H81 3.21 7.64 17.79; H82 4.78 5.19 15.23; H83 2.49 6.38 14.36", "the settled product": "W49 3.66 5.13 12.65; W50 2.67 7.73 12.75; W54 5.54 7.76 12.67; W55 4.55 10.34 12.70; W61 0.88 5.15 12.64; W64 1.84 2.58 12.67; C65 1.20 12.08 16.26; C66 1.81 10.69 16.26; C67 3.28 10.70 16.65; C68 3.89 9.32 16.91; P69 4.12 8.29 15.48; O70 5.04 9.00 14.45; O71 4.89 7.04 16.06; O72 2.81 7.87 14.83; H73 1.26 12.53 17.26; H74 1.74 12.74 15.57; H75 0.15 12.05 15.95; H76 1.69 10.24 15.25; H77 1.25 10.02 16.93; H78 3.86 11.23 15.88; H79 3.40 11.29 17.56; H80 4.89 9.42 17.35; H81 3.28 8.75 17.62; H82 5.13 6.41 15.34; H83 2.17 4.27 13.75"}}, {"sort": "scission of one of its C–H bonds", "equation": "BuPO₃H₂ → C₄H₁₀O₃P* + H*, by C–H scission", "reacting_bonds": {"where_the_path's_search_began": "at a C bonded to one C, two H and one P, with the molecule's H brought to a W atom bonded to ten W, and its C to a W atom bonded to ten W", "bonds_to_break": ["C68–H80"], "pairs_that_the_search_drew_together": ["H80–W52", "C68–W64"]}, "outcome": "One saddle was found on the path. The product has a lower form, which a learned potential found and DFT relaxed, and the way to it wasn't calculated. The reaction energy is that form's.", "values": [{"quantity": "barrier, from the bound molecule to the highest saddle", "eV": {"r²SCAN+rVV10": 0.67, "optB88-vdW": 0.89, "rev-vdW-DF2": 0.75, "RPBE": 1.27}, "agreement": "The slab's 3 methods with dispersion span 0.22 eV, or 33% of r²SCAN+rVV10's value."}, {"quantity": "energy of the highest saddle, from the reactants apart", "eV": {"r²SCAN+rVV10": -1.34, "optB88-vdW": -0.94, "rev-vdW-DF2": -0.99, "RPBE": 0.77}, "agreement": "The slab's 3 methods with dispersion agree on the sign, and span 0.40 eV, or 30% of r²SCAN+rVV10's value. RPBE, without dispersion, has the opposite sign to r²SCAN+rVV10."}, {"quantity": "reaction energy with all the products on the surface, from the reactants apart", "eV": {"r²SCAN+rVV10": -2.58, "optB88-vdW": -2.15, "rev-vdW-DF2": -2.17, "RPBE": -0.47}, "agreement": "The slab's 3 methods with dispersion agree on the sign, and span 0.43 eV, or 17% of r²SCAN+rVV10's value. RPBE, without dispersion, has the same sign as r²SCAN+rVV10."}], "states": [{"state": "the saddle", "is": "a saddle", "energy_eV": -1.34, "lengths_Å": {"C68–H80": 1.37, "H80–W52": 2.77, "C68–W64": 2.58}, "imaginary_wavenumber_per_cm": 904, "bonded_neighbours_Å": {"W52": "10 W at 2.67 to 3.18", "W64": "H80 1.85, C68 2.58, 10 W at 2.73 to 3.20", "C68": "H81 1.10, H80 1.37, C67 1.54, P69 1.75, W64 2.58", "H80": "C68 1.37, W64 1.85"}, "bader_charges_e": {"W52": 0.01, "W64": 0.1, "C68": -0.92, "H80": -0.09, "sum over the atoms from the gas": -0.48}, "work_function_eV": 3.52, "dipole_e_Å": 0.97, "other_bonds_since_the_reactants": "W60–O71 and W61–O70 formed"}, {"state": "the settled product", "bonded_neighbours_Å": {"W52": "10 W at 2.69 to 3.20", "W64": "C68 2.29, 10 W at 2.71 to 3.21", "C68": "H81 1.09, C67 1.53, P69 1.73, W64 2.29", "H80": "W63 1.91, W62 2.03, W51 2.06"}, "bader_charges_e": {"W52": 0.0, "W64": 0.26, "C68": -1.12, "H80": -0.51}, "work_function_eV": 3.65, "dipole_e_Å": 0.89}]}], "rates": {"about": "Rates are by transition-state theory, from each named method's energies on r²SCAN+rVV10's structures, with a value for each temperature. The spread is the range of the methods' logarithms. rev-vdW-DF2 and optB88-vdW are close kin, so their agreement shows little. Gases are ideal, with their translation, rigid rotation, symmetry number and spin. Calculated vibrations are r²SCAN+rVV10's harmonic ones, of the whole molecule and of the surface's light atoms that it engages. A small imaginary one counts as real, and any under 50 cm⁻¹ is raised to that. Estimated vibrations come from a rule of ours, which turns a gas's rigid motions into soft vibrations and is fitted to calculated ones, so their prefactors are only typical ones. On 919 calculated states, most of them outside that fit, it misses the free energy's thermal part by 12% on average (about 13-fold in a rate at 280 °C), and by far more with bulky ligands, so it's shifted to match a like calculated state where there is one. Every site is taken to cover 0.2 nm², to match the calculated one, to ignore its neighbours and to trap each molecule that strikes it while it's empty. Desorption follows from that by detailed balance. “At once” marks a constant over kT/h, about 10¹³ s⁻¹, where this theory fails and no spread is given. A reaction's rate is how fast an unreacted site is converted for good, if that were its only reaction. A product can fall back until its by-product leaves, or until a further step uses it up, which is assumed to take a second. Only the time that a site spends unreacted is counted, so a rate can exceed that step's. An H atom that splits off an arriving molecule on a metal is assumed not to return. The rate includes the wait for a molecule, so it can't exceed the collisions, and methods that all reach that limit may still differ on the barrier. Tunnelling, other conformers and a weakly bound molecule's free gliding are left out, so the spread isn't the whole error. These are single steps on an ideal face, and not rates of growth.", "celsius": [150, 250, 350, 450], "gas_pressure_Pa": 10, "log10_collisions_with_a_site_per_second": [4.3, 4.3, 4.3, 4.2], "the_whole_molecule": {"vibrations": "calculated", "entropy_of_adsorption_J_per_mol_K_at_250_C_and_1_bar": -218, "desorption": {"log10_prefactor_per_second_at_250_C": 19.5, "arrhenius_activation_energy_eV_at_250_C": {"r²SCAN+rVV10": 1.98, "rev-vdW-DF2": 1.71, "optB88-vdW": 1.8}, "log10_rate_constant_per_second": {"r²SCAN+rVV10": [-4.1, 0.4, 3.4, 5.6], "rev-vdW-DF2": [-0.9, 3.0, 5.6, 7.5], "optB88-vdW": [-2.0, 2.1, 4.9, 6.9], "spread": [3.2, 2.6, 2.2, 1.9]}}, "log10_share_of_sites_taken_if_it_did_not_react": {"r²SCAN+rVV10": [0.0, 0.0, -0.1, -1.4], "rev-vdW-DF2": [0.0, 0.0, -1.4, -3.3], "optB88-vdW": [0.0, 0.0, -0.7, -2.6], "spread": [0.0, 0.0, 1.3, 1.9]}}, "reactions": [{"equation": "BuPO₃H₂ → O₂P(OH)Bu* + H*, by O–H scission", "vibrations": "calculated", "over_its_transition_state_from_the_bound_molecule": {"log10_rate_constant_per_second": {"r²SCAN+rVV10": ["at once", "at once", 13.1, 13.0], "rev-vdW-DF2": [12.9, 12.8, 12.8, 12.8], "optB88-vdW": [12.4, 12.4, 12.4, 12.5], "spread": [null, null, 0.7, 0.5]}}, "log10_reverse_rate_constant_per_second": {"r²SCAN+rVV10": [-9.4, -5.0, -2.1, 0.1], "rev-vdW-DF2": [-7.3, -3.3, -0.6, 1.3], "optB88-vdW": [-7.6, -3.5, -0.8, 1.2], "spread": [2.1, 1.7, 1.5, 1.2]}, "log10_chance_that_a_colliding_molecule_reacts_before_it_leaves": {"r²SCAN+rVV10": [0.0, 0.0, 0.0, 0.0], "rev-vdW-DF2": [0.0, 0.0, 0.0, 0.0], "optB88-vdW": [0.0, 0.0, 0.0, 0.0], "spread": [0.0, 0.0, 0.0, 0.0]}, "log10_rate_per_site_per_second_if_it_were_the_only_reaction": {"r²SCAN+rVV10": [4.3, 4.3, 4.3, 4.2], "rev-vdW-DF2": [4.3, 4.3, 4.3, 4.2], "optB88-vdW": [4.3, 4.3, 4.3, 4.2], "spread": [0.0, 0.0, 0.0, 0.0]}}, {"equation": "BuPO₃H₂ → C₄H₁₀O₃P* + H*, by C–H scission", "note": "By r²SCAN+rVV10 at 450 °C its H could return within a second, so its rate holds only if that H is carried off.", "vibrations": "calculated and estimated", "over_its_transition_state_from_the_bound_molecule": {"log10_prefactor_per_second_at_250_C": 12.6, "log10_rate_constant_per_second": {"r²SCAN+rVV10": [6.1, 7.3, 8.2, 8.8], "rev-vdW-DF2": [5.2, 6.6, 7.5, 8.3], "optB88-vdW": [3.5, 5.2, 6.4, 7.3], "spread": [2.6, 2.1, 1.8, 1.5]}}, "log10_rate_per_site_per_second_if_it_were_the_only_reaction": {"r²SCAN+rVV10": [4.3, 4.3, 4.3, 4.2], "rev-vdW-DF2": [4.3, 4.3, 4.2, 4.1], "optB88-vdW": [3.4, 4.2, 4.2, 4.1], "spread": [0.9, 0.1, 0.1, 0.1]}}]}, "run_times": ["placing of the adsorbate's starts, by geometry alone: 3 s on 4 vCPUs (AMD EPYC).", "relaxations with a learned potential, and not DFT, 2 runs (83 atoms): 1 to 30 s each on one shared H100.", "anneals by molecular dynamics, and relaxations with a learned potential, and not DFT, 3 runs (83 atoms): 28 to 80 s each on one shared H100.", "search for poses with the learned potential PET-MAD-S 1.6.0 and D3 (83 atoms): 962 s on 16 vCPUs (AMD EPYC).", "r²SCAN+rVV10 relaxation, with the learned potential PET-MAD choosing the steps, 10 runs (64 to 83 atoms): 113 to 269 s each on 16 vCPUs (AMD EPYC).", "r²SCAN+rVV10 single point, with a search for lower electronic states, 11 runs (64 to 83 atoms): 609 to 1,047 s each on 16 vCPUs (AMD EPYC, Intel Xeon).", "r²SCAN+rVV10 relaxation of a molecule in the DFT code, with the learned potential PET-MAD choosing the steps (19 atoms): 27 s on 8 vCPUs (AMD EPYC).", "r²SCAN+rVV10 single point of a molecule in the DFT code, with a search for lower electronic states (19 atoms): 38 s on 8 vCPUs (AMD EPYC).", "search for the step's paths with the learned potential PET-MAD and D3(BJ), 2 runs (83 atoms): 1,844 to 2,699 s each on 16 vCPUs (AMD EPYC).", "r²SCAN+rVV10 search for saddles and their ends in the DFT code, with the learned potential PET-MAD choosing the steps, 2 runs (83 atoms): 2,789 to 5,013 s each on 16 vCPUs (AMD EPYC).", "rev-vdW-DF2 single point, with a search for lower electronic states, 4 runs (64 to 83 atoms): 283 to 454 s each on 16 vCPUs (AMD EPYC).", "optB88-vdW single point, with a search for lower electronic states, 4 runs (64 to 83 atoms): 319 to 369 s each on 16 vCPUs (AMD EPYC).", "RPBE single point, with a search for lower electronic states, 4 runs (64 to 83 atoms): 290 to 430 s each on 16 vCPUs (AMD EPYC).", "rev-vdW-DF2 single point of a molecule in the DFT code, with a search for lower electronic states (19 atoms): 21 s on 8 vCPUs (AMD EPYC).", "optB88-vdW single point of a molecule in the DFT code, with a search for lower electronic states (19 atoms): 32 s on 8 vCPUs (AMD EPYC).", "RPBE single point of a molecule in the DFT code, with a search for lower electronic states (19 atoms): 16 s on 8 vCPUs (AMD EPYC).", "rev-vdW-DF2 single points on 3 structures in the DFT code, with a search for lower electronic states, 2 runs (83 atoms): 1,024 to 1,057 s each on 16 vCPUs (AMD EPYC).", "optB88-vdW single points on 3 structures in the DFT code, with a search for lower electronic states, 2 runs (83 atoms): 1,459 to 1,530 s each on 16 vCPUs (AMD EPYC, Intel Xeon).", "RPBE single points on 3 structures in the DFT code, with a search for lower electronic states, 2 runs (83 atoms): 939 to 1,098 s each on 16 vCPUs (AMD EPYC).", "r²SCAN+rVV10 force constants by finite differences in the DFT code, 6 runs (83 atoms): 2,438 to 3,628 s each on 16 vCPUs (AMD EPYC).", "r²SCAN+rVV10 force constants by finite differences in the DFT code (19 atoms): 606 s on 8 vCPUs (AMD EPYC)."]}